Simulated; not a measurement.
{"formula": "TiPdPt", "space_group": "Pnma", "property": "optical response and colour of a metal", "method": {"name": "r²SCAN", "program": "dft", "known_error": "In our tests on 21 metals, its reflectance near 633 nm missed the measured one by 4 percentage points in the median, but by 19 to 28 in copper, TiN and AuAl₂, and in an earlier test by 38 in VN."}, "notes": ["The spectrum is that of independent particles, without local fields or spin–orbit coupling. The free electrons' damping isn't calculated, but taken as 0.1 eV. The transitions between bands are smeared by 0.1 eV, and their lifetimes, which would smooth peaks and dips, are left out.", "A reflectance is a flat surface's at normal incidence, and the colour is that of its mirror reflection in daylight. They and ε are means over polarisations. The film is free-standing and has that mean ε, and the sunlight is AM1.5G. The sphere is far smaller than the wavelength, and a value for a range is a mean over photon energy. The dip is the lowest clear local minimum from 390 to 750 nm, and its place is only rough.", "The lowest plasmon is taken as the first energy at which ε₁ rises through zero with an ε₂ under 2, or under 5 if that zero is sharp. The strongest peak of energy loss can lie far higher. Over 8 eV ε₁ often grazes zero, so the plasmon can be many eV wide, and another zero could have counted. Its energy hasn't been tested against measurement."], "caution": "The crystal's structure or ground state is in some doubt; see the notes after the results.", "values": {"unscreened_plasma_energy_of_free_electrons_eV": 2.63, "least_unscreened_plasma_energy_over_polarisations_eV": 2.13, "polarisation_of_plasmon_and_onset": "along a", "lowest_plasmon_eV": 11.21, "interband_onset_eV": null, "reflectance_percent": {"450 nm": 52, "550 nm": 54, "633 nm": 54, "650 nm": 54}, "permittivity_at_633_nm": {"ε1": 9.6, "ε2": 26}, "dip_in_reflectance": {"wavelength_nm": 490, "reflectance_percent": 51}, "interband_ε2": {"0.5 eV": 59, "0.75 eV": 41, "1 eV": 40, "1.25 eV": 36, "1.5 eV": 31, "2 eV": 27, "3 eV": 24, "5 eV": 9.4}, "colour_CIELAB": {"L*": 78, "a*": 1, "b*": 2, "C*": 2}, "sunlight_absorbed_by_an_opaque_piece_percent": 43, "daylight_through_a_10_nm_film_percent": 18, "width_of_hyperbolic_range_eV": 0.0, "absorption_of_a_small_sphere_in_water_um2_per_um3": {"400 to 700 nm": 9.6, "700 to 1350 nm": 3.8}, "mean_interband_ε2_from_800_to_2500_nm": 39}, "structure": {"cell": {"a": 5.003, "b": 4.428, "c": 8.228}, "sites": [["Ti", "4c", 0.1706, 0.25, 0.1413], ["Pd", "4c", 0.141, 0.25, 0.8202], ["Pt", "4c", 0.1642, 0.25, 0.4762]], "relaxed_in": "r²SCAN", "starting_structure": "a calculated one from the Alexandria database"}, "ground_state": {"method": "r²SCAN", "program": "dft", "energy_above_hull_meV_per_atom": 20, "magnetic_order": "none"}, "notes_on_the_results": {"notes": ["The free electrons' plasma energy is 2.63 eV (3.1 along a, 2.6 along b and 2.1 along c). The plasmon is given for light polarised along a, where the crystal conducts best. That polarisation's ε₁ first rises through zero at 0.51 eV, but with an ε₂ of 61 that is too damped to count as a plasmon. The lowest zero that is sharp, or has little loss, is the plasmon at 11.21 eV.", "For light polarised along a, the ε₂ of the transitions between bands is already over 1 at 0.3 eV, the lowest energy that is looked at, so no onset is given. A clear window, in which it stays under 1 just above the plasmon, is looked for only where the plasmon lies under 5 eV.", "At 633 nm, depending on the polarisation, it reflects 54% along a, 57% along b and 52% along c, a contrast of 5 points.", "The absorption of a small sphere of it in water has no strong, clear peak between 0.5 and 5 eV, but rises to 53 μm² per μm³ by 5 eV. The sphere's plasmon needs ε₁ near −3.5 and a small ε₂.", "From 0.3 eV, the lowest energy that is looked at, to 0.65 eV, ε₁ is negative for one polarisation and positive for another, and that is the widest of several such stretches. But to count as hyperbolic it has to be larger in size than ε₂ in both, and no such range is 0.05 eV wide. Within that stretch it comes nearest at 0.39 eV, where ε is −13 + 86i along a, 1.3 + 103i along b and 9.9 + 63i along c.", "The remaining notes are on the crystal's structure and ground state.", "Started from a learned potential's guess instead, DFT relaxes the crystal into another form, with space group Pnma and 15.16 Å³ per atom, which is 10 meV per atom lower, and which the energy above the hull doesn't count."]}, "run_times": {"this_property": ["r²SCAN single point with independent-particle optics (12 atoms, 336 k-points, 168-point k-mesh for the optics, 214 bands, k·p interpolation between the k-points): 2.1 min on 4 vCPUs (AMD EPYC)."]}}